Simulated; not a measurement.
{"material": "amorphous Ta₀.₉Si₀.₁O₂.₄₅ on monolayer MoTe₂", "family": "amorphous insulators on monolayer channels", "design": {"channel": "MoTe2", "host": "Ta", "guest": "Si", "share": 0.1, "nitrogen": 0}, "what": "one periodic stack of amorphous Ta₀.₉Si₀.₁O₂.₄₅ and monolayer MoTe₂, with two interfaces", "formula": "Mo12Ta36H8O102Si4Te24", "method": "A stack is periodic, with one perfect trigonal prismatic sheet of 12 formula units between the two faces of a film of the insulator. The film was melted and quenched alone by the learned potential PET-MAD, with every mass set to 25 u, and four hydrogens on each face, which extra anions balance (two H₂O in an oxide). Restraints kept it within 21 Å, the anions apart, and each hydrogen on an anion near its face. That potential, with D3's dispersion, laid the sheet on the film and set the stack's height. Then r²SCAN+rVV10 relaxed its atoms for up to about eight steps at Γ, and r²SCAN at one other k-point lined up the sheet and the film's middle by the potentials at their atoms. The insulator's edges are medians over 6 cells of the glass alone, which PET-MAD quenched and r²SCAN relaxed. They are from PBE0 with 1/ε∞ of exact exchange, in one snapshot of PET-MAD's zero-point and 300 K vibrations. The sheet is cut from the 2H crystal, as r²SCAN+rVV10 relaxes that. Its edges are the free sheet's in HSE06, each moved as spin–orbit coupling moves r²SCAN's. The code is our DFT code, but for the crystal, the spin–orbit shifts and the glass's ε∞, which are VASP's.", "check_against_measurements": {"summary": "This method failed its check, against 20 barriers for holes by photoemission on MoS₂ and WS₂ of one or more layers. A change of insulator was 1.31 eV off (root mean square), where 0.5 was allowed and predicting no change gives 1.28. The values were 1.0 eV off, and the worst, one each of TiO₂ and ZnO, 2.5 eV. Three changes of channel on silica were 0.95 eV off, against 0.57. Six conduction edges by internal photoemission were from 0.4 eV too low to 1.4 eV too high. These figures are from before hydrogen was tethered to the anions in the melt. The channel's gap, which the barrier for electrons subtracts, is unchecked, as are the density, the permittivity and the bonds.", "properties": {}}, "caveats": ["The barriers rest on the dipoles of the film's faces, which the potential and the assumed amount of hydrogen set, and the standard errors leave that out. The potential feels no long-range field, and nothing keeps a film unpolarised. So a stack's barriers are for the film's middle, between faces whose own can differ by 2 eV. An insulator that is grown on a sheet may meet it quite differently, and its screening of the sheet's gap isn't included.", "A stack has a gap if r²SCAN gives it over 0.3 eV at its one k-point. The others are averaged in, and the mean is unsound if they are the majority.", "By our own rule, a cell is partly crystallised if its cations' strongest Bragg peak is over half a perfect crystal's. Glassy ones have 0.15 to 0.4 of it, and some lie between.", "The hybrid's gaps of these glasses can miss those of real films by about 2 eV either way. Silica's is 9.9 eV against a measured 8.9 (Afanas'ev and Stesmans, 2000).", "The quick quench leaves defects in some films, such as molecules of water, or silicon with under four anions."], "this_stack": {"electron_barrier_ev": 0.334, "hole_barrier_ev": 4.082, "r2scan_gap_at_one_k_point_ev": 1.095}, "mean_of_all_stacks": {"electron_barrier_ev": 0.47, "hole_barrier_ev": 3.946, "percent_with_a_gap": 93.75}, "partly_crystallised": false, "strongest_bragg_peak_of_the_cations": 0.234, "closest_pair_across_without_hydrogen": {"atoms": "Te–O", "angstrom": 3.0}, "hydrogens_on_no_anion": 0, "oxygens_with_two_or_more_hydrogens": 1, "silicons_with_under_four_anions": 0, "quench_ps": 14.1, "structure_from_learned_potential": {"lattice_angstrom": [[12.271, 0.0, 0.0], [-6.135, 10.627, 0.0], [0.0, 0.0, 26.129]], "sites_fractional": [["Mo", 0.1473, 0.6375, 0.0671], ["Te", 0.8153, 0.3049, 0.9985], ["Te", 0.814, 0.3062, 0.1364], ["Mo", 0.3144, 0.9704, 0.0645], ["Te", 0.9816, 0.637, 0.997], ["Te", 0.9808, 0.6404, 0.1349], ["Mo", 0.1481, 0.1379, 0.0657], ["Te", 0.8126, 0.8057, 0.9964], ["Te", 0.8159, 0.8045, 0.1344], ["Mo", 0.3146, 0.471, 0.067], ["Te", 0.9794, 0.1392, 0.999], ["Te", 0.9817, 0.1368, 0.1354], ["Mo", 0.4818, 0.8052, 0.0674], ["Te", 0.1473, 0.4705, 0.9985], ["Te", 0.1487, 0.4721, 0.136], ["Mo", 0.4806, 0.305, 0.0663], ["Te", 0.148, 0.9717, 0.9958], ["Te", 0.1477, 0.969, 0.132], ["Mo", 0.6484, 0.6386, 0.0661], ["Te", 0.3143, 0.3054, 0.9974], ["Te", 0.314, 0.3028, 0.1356], ["Mo", 0.8137, 0.9712, 0.0666], ["Te", 0.481, 0.6389, 0.998], ["Te", 0.4821, 0.6378, 0.1354], ["Mo", 0.6486, 0.1393, 0.0673], ["Te", 0.3139, 0.8005, 0.9982], ["Te", 0.3142, 0.8064, 0.1351], ["Mo", 0.8145, 0.4721, 0.0666], ["Te", 0.4834, 0.1397, 0.9974], ["Te", 0.4782, 0.1356, 0.134], ["Mo", 0.9801, 0.8044, 0.0644], ["Te", 0.6482, 0.472, 0.9976], ["Te", 0.6471, 0.4712, 0.1352], ["Mo", 0.9809, 0.3055, 0.068], ["Te", 0.6468, 0.9727, 0.9987], ["Te", 0.6485, 0.9725, 0.1361], ["Ta", 0.5491, 0.2547, 0.7924], ["O", 0.1352, 0.1153, 0.5128], ["O", 0.7685, 0.477, 0.2888], ["O", 0.9047, 0.2153, 0.3016], ["O", 0.1409, 0.6812, 0.4855], ["Ta", 0.0964, 0.0473, 0.678], ["O", 0.5629, 0.3932, 0.8397], ["O", 0.7323, 0.6024, 0.5979], ["Ta", 0.7161, 0.029, 0.6387], ["O", 0.2321, 0.4506, 0.6904], ["Ta", 0.0836, 0.2738, 0.3131], ["Ta", 0.2156, 0.6145, 0.3462], ["O", 0.5924, 0.6729, 0.3413], ["O", 0.0612, 0.7359, 0.7187], ["Ta", 0.7641, 0.5662, 0.452], ["O", 0.4846, 0.5298, 0.5571], ["O", 0.6634, 0.888, 0.8887], ["O", 0.0567, 0.0834, 0.6128], ["O", 0.5626, 0.8998, 0.6133], ["O", 0.1207, 0.0206, 0.3263], ["O", 0.729, 0.3362, 0.7943], ["O", 0.6088, 0.471, 0.4242], ["O", 0.0763, 0.2662, 0.8791], ["O", 0.4881, 0.8434, 0.8132], ["Ta", 0.8891, 0.513, 0.3396], ["O", 0.8834, 0.9335, 0.3507], ["Ta", 0.4297, 0.2791, 0.6895], ["O", 0.1122, 0.7896, 0.5706], ["O", 0.6617, 0.2156, 0.2957], ["O", 0.0617, 0.9901, 0.4248], ["O", 0.4068, 0.4094, 0.6519], ["O", 0.3937, 0.6303, 0.6141], ["O", 0.8378, 0.3576, 0.363], ["O", 0.9464, 0.3755, 0.8626], ["Ta", 0.4653, 0.4628, 0.815], ["O", 0.5436, 0.2538, 0.4626], ["O", 0.9139, 0.9103, 0.5296], ["O", 0.0837, 0.1632, 0.2604], ["Si", 0.1757, 0.0562, 0.467], ["O", 0.3856, 0.8915, 0.4654], ["O", 0.3556, 0.6097, 0.3197], ["O", 0.7391, 0.8232, 0.27], ["Ta", 0.1117, 0.7746, 0.7854], ["O", 0.9876, 0.9968, 0.9014], ["O", 0.533, 0.4548, 0.2968], ["O", 0.2753, 0.9249, 0.7728], ["Ta", 0.645, 0.2794, 0.5231], ["O", 0.0465, 0.8588, 0.8219], ["Ta", 0.5909, 0.3269, 0.2906], ["O", 0.7677, 0.0896, 0.7095], ["O", 0.5655, 0.3612, 0.5576], ["O", 0.9761, 0.4046, 0.7481], ["Ta", 0.376, 0.9033, 0.8231], ["O", 0.5421, 0.6226, 0.8478], ["O", 0.2006, 0.7159, 0.6458], ["O", 0.6501, 0.1404, 0.6408], ["Ta", 0.4767, 0.0659, 0.6234], ["O", 0.8162, 0.0245, 0.4926], ["Ta", 0.9045, 0.4305, 0.8043], ["Ta", 0.6952, 0.8416, 0.3575], ["O", 0.0068, 0.2322, 0.5165], ["O", 0.1267, 0.3284, 0.7813], ["O", 0.3533, 0.9243, 0.5821], ["O", 0.6958, 0.8625, 0.7654], ["O", 0.397, 0.4153, 0.3939], ["O", 0.5707, 0.0674, 0.3795], ["Si", 0.1185, 0.0506, 0.2656], ["O", 0.3334, 0.7338, 0.5525], ["O", 0.4546, 0.5387, 0.7528], ["Ta", 0.4264, 0.4971, 0.331], ["Ta", 0.5685, 0.4732, 0.6055], ["Ta", 0.0659, 0.763, 0.641], ["O", 0.5406, 0.1278, 0.554], ["O", 0.4352, 0.3205, 0.7644], ["O", 0.8995, 0.0576, 0.805], ["Ta", 0.8757, 0.2017, 0.4673], ["Ta", 0.3703, 0.7841, 0.6319], ["O", 0.4005, 0.1622, 0.6357], ["O", 0.1109, 0.4373, 0.3258], ["O", 0.7428, 0.2117, 0.4906], ["O", 0.8271, 0.1448, 0.4005], ["Ta", 0.1291, 0.5224, 0.4833], ["Ta", 0.7457, 0.8392, 0.4976], ["O", 0.4072, 0.7181, 0.6976], ["O", 0.6922, 0.9816, 0.3201], ["O", 0.3149, 0.8019, 0.3554], ["O", 0.9765, 0.955, 0.7315], ["O", 0.2793, 0.5197, 0.5004], ["O", 0.2709, 0.3664, 0.3043], ["O", 0.4863, 0.1016, 0.8241], ["Ta", 0.2506, 0.8388, 0.5213], ["O", 0.4864, 0.2511, 0.3524], ["O", 0.5046, 0.2662, 0.2342], ["Si", 0.1607, 0.2692, 0.8291], ["Ta", 0.4518, 0.9069, 0.3995], ["O", 0.9439, 0.579, 0.6333], ["O", 0.7418, 0.8271, 0.4254], ["O", 0.3569, 0.9325, 0.8931], ["Ta", 0.415, 0.5732, 0.6851], ["Ta", 0.9393, 0.4399, 0.6045], ["O", 0.0111, 0.1651, 0.7015], ["O", 0.2438, 0.1832, 0.7008], ["Ta", 0.6199, 0.8018, 0.8321], ["O", 0.1594, 0.9424, 0.6606], ["O", 0.9222, 0.7959, 0.6419], ["Ta", 0.0715, 0.3361, 0.7121], ["O", 0.297, 0.1704, 0.4371], ["O", 0.0099, 0.925, 0.2367], ["O", 0.2063, 0.5769, 0.4135], ["O", 0.5948, 0.6377, 0.663], ["O", 0.2257, 0.7423, 0.8271], ["O", 0.2482, 0.0834, 0.2375], ["O", 0.7763, 0.9072, 0.6683], ["Ta", 0.4215, 0.6362, 0.5388], ["O", 0.0632, 0.1742, 0.3709], ["O", 0.7822, 0.4564, 0.4915], ["O", 0.1441, 0.1321, 0.8204], ["Ta", 0.7461, 0.1516, 0.3371], ["O", 0.8021, 0.8091, 0.8371], ["Ta", 0.9818, 0.0797, 0.5481], ["O", 0.2134, 0.9557, 0.4891], ["O", 0.7048, 0.8044, 0.5736], ["O", 0.5572, 0.7539, 0.4997], ["Si", 0.026, 0.0228, 0.3695], ["O", 0.845, 0.0887, 0.5921], ["O", 0.4173, 0.9361, 0.6729], ["O", 0.3075, 0.3723, 0.8446], ["O", 0.0605, 0.6148, 0.3222], ["O", 0.5961, 0.3948, 0.665], ["O", 0.0563, 0.487, 0.5518], ["O", 0.8719, 0.6079, 0.3931], ["O", 0.763, 0.6871, 0.4933], ["O", 0.9705, 0.6005, 0.8094], ["O", 0.5501, 0.8345, 0.3952], ["O", 0.9831, 0.3551, 0.6526], ["O", 0.9908, 0.3837, 0.4532], ["Ta", 0.7534, 0.7554, 0.6306], ["O", 0.7826, 0.3424, 0.5779], ["O", 0.5181, 0.1976, 0.7255], ["Ta", 0.8402, 0.9996, 0.7378], ["Ta", 0.4564, 0.2983, 0.4152], ["Ta", 0.9859, 0.9747, 0.8352], ["H", 0.3307, 0.1572, 0.2424], ["H", 0.6731, 0.7433, 0.2573], ["H", 0.9295, 0.8833, 0.2539], ["H", 0.7319, 0.8882, 0.252], ["H", 0.9922, 0.3296, 0.8717], ["H", 0.035, 0.1854, 0.8967], ["H", 0.8024, 0.7674, 0.8685], ["H", 0.4055, 0.0171, 0.9062]]}, "structure_after_r2scan": {"lattice_angstrom": [[12.271, 0.0, 0.0], [-6.135, 10.627, 0.0], [0.0, 0.0, 26.129]], "sites_fractional": [["Mo", 0.1254, 0.605, 0.0666], ["Te", 0.7923, 0.2711, 0.9969], ["Te", 0.7912, 0.2731, 0.1362], ["Mo", 0.2925, 0.9352, 0.0647], ["Te", 0.9584, 0.603, 0.9964], ["Te", 0.9568, 0.6057, 0.1339], ["Mo", 0.1267, 0.105, 0.065], ["Te", 0.7908, 0.7724, 0.9945], ["Te", 0.792, 0.7705, 0.1333], ["Mo", 0.2915, 0.4373, 0.0657], ["Te", 0.9578, 0.1084, 0.9986], ["Te", 0.9581, 0.104, 0.1338], ["Mo", 0.4572, 0.7705, 0.0664], ["Te", 0.1244, 0.4388, 0.998], ["Te", 0.1263, 0.439, 0.1356], ["Mo", 0.4577, 0.2732, 0.0654], ["Te", 0.1274, 0.9381, 0.9956], ["Te", 0.1249, 0.9343, 0.1316], ["Mo", 0.6262, 0.6059, 0.0644], ["Te", 0.2913, 0.2718, 0.9959], ["Te", 0.2916, 0.2716, 0.1344], ["Mo", 0.7904, 0.9365, 0.065], ["Te", 0.4574, 0.6049, 0.9966], ["Te", 0.4597, 0.6038, 0.1343], ["Mo", 0.6277, 0.1063, 0.0666], ["Te", 0.2908, 0.7673, 0.9969], ["Te", 0.2917, 0.7716, 0.1354], ["Mo", 0.7908, 0.4368, 0.0655], ["Te", 0.461, 0.1065, 0.9982], ["Te", 0.4573, 0.1041, 0.1338], ["Mo", 0.9567, 0.7709, 0.0636], ["Te", 0.6254, 0.4383, 0.9962], ["Te", 0.6249, 0.4396, 0.1339], ["Mo", 0.9574, 0.2742, 0.0672], ["Te", 0.6229, 0.9381, 0.9976], ["Te", 0.6258, 0.9375, 0.1349], ["Ta", 0.5601, 0.2693, 0.7963], ["O", 0.0952, 0.0728, 0.5097], ["O", 0.7634, 0.4777, 0.294], ["O", 0.9081, 0.2202, 0.3049], ["O", 0.1564, 0.687, 0.4866], ["Ta", 0.1133, 0.0663, 0.6765], ["O", 0.5712, 0.4071, 0.8425], ["O", 0.7381, 0.6222, 0.588], ["Ta", 0.7237, 0.0498, 0.6418], ["O", 0.2478, 0.4685, 0.6935], ["Ta", 0.0907, 0.2779, 0.3142], ["Ta", 0.2178, 0.6176, 0.3438], ["O", 0.6029, 0.6742, 0.348], ["O", 0.0769, 0.755, 0.7147], ["Ta", 0.7705, 0.5763, 0.4529], ["O", 0.4825, 0.5248, 0.5555], ["O", 0.6878, 0.9144, 0.8811], ["O", 0.0698, 0.1056, 0.6123], ["O", 0.5684, 0.928, 0.6139], ["O", 0.1248, 0.0282, 0.3222], ["O", 0.7393, 0.3509, 0.7973], ["O", 0.6199, 0.4729, 0.424], ["O", 0.0807, 0.2806, 0.8788], ["O", 0.5028, 0.8588, 0.8097], ["Ta", 0.8909, 0.5153, 0.3412], ["O", 0.8848, 0.9269, 0.3468], ["Ta", 0.4487, 0.2958, 0.6914], ["O", 0.1172, 0.7962, 0.5685], ["O", 0.6644, 0.2225, 0.299], ["O", 0.0655, 0.98, 0.4189], ["O", 0.42, 0.4246, 0.6539], ["O", 0.4023, 0.64, 0.6147], ["O", 0.8427, 0.3611, 0.366], ["O", 0.9626, 0.4053, 0.866], ["Ta", 0.475, 0.4771, 0.8174], ["O", 0.5437, 0.262, 0.4688], ["O", 0.8616, 0.8973, 0.5584], ["O", 0.0964, 0.1807, 0.2593], ["Si", 0.1689, 0.0467, 0.4645], ["O", 0.3928, 0.8964, 0.4652], ["O", 0.3631, 0.612, 0.322], ["O", 0.7151, 0.8211, 0.2678], ["Ta", 0.1255, 0.7901, 0.7823], ["O", 0.9879, 0.9909, 0.9029], ["O", 0.5308, 0.4573, 0.301], ["O", 0.2853, 0.9444, 0.7733], ["Ta", 0.6552, 0.2902, 0.5266], ["O", 0.0586, 0.8682, 0.8221], ["Ta", 0.585, 0.3269, 0.2954], ["O", 0.7822, 0.1006, 0.7117], ["O", 0.5781, 0.3693, 0.5636], ["O", 0.9864, 0.4068, 0.7519], ["Ta", 0.3884, 0.9155, 0.8215], ["O", 0.5499, 0.6375, 0.8491], ["O", 0.2079, 0.724, 0.6427], ["O", 0.6561, 0.1592, 0.6481], ["Ta", 0.4854, 0.0737, 0.6253], ["O", 0.8266, 0.0303, 0.4966], ["Ta", 0.9158, 0.4455, 0.8054], ["Ta", 0.6985, 0.8487, 0.3555], ["O", 0.0153, 0.2375, 0.5192], ["O", 0.1424, 0.3352, 0.7817], ["O", 0.3583, 0.937, 0.5813], ["O", 0.706, 0.8652, 0.7605], ["O", 0.4071, 0.4291, 0.4043], ["O", 0.57, 0.0687, 0.3793], ["Si", 0.1199, 0.0588, 0.2617], ["O", 0.3536, 0.7503, 0.5531], ["O", 0.4748, 0.5575, 0.7531], ["Ta", 0.4336, 0.5041, 0.3389], ["Ta", 0.5794, 0.4911, 0.6065], ["Ta", 0.0689, 0.7728, 0.638], ["O", 0.5574, 0.1355, 0.5564], ["O", 0.4498, 0.3384, 0.7656], ["O", 0.9076, 0.0594, 0.8024], ["Ta", 0.885, 0.211, 0.4677], ["Ta", 0.3768, 0.7919, 0.6323], ["O", 0.4175, 0.1779, 0.6374], ["O", 0.1184, 0.4443, 0.3181], ["O", 0.7565, 0.2285, 0.4908], ["O", 0.826, 0.1453, 0.4033], ["Ta", 0.1439, 0.5287, 0.4835], ["Ta", 0.7268, 0.8406, 0.4969], ["O", 0.4209, 0.7328, 0.6971], ["O", 0.6984, 0.9905, 0.3205], ["O", 0.3126, 0.8038, 0.3529], ["O", 0.9886, 0.9634, 0.7263], ["O", 0.2929, 0.534, 0.5026], ["O", 0.2753, 0.3643, 0.3183], ["O", 0.4949, 0.1127, 0.8253], ["Ta", 0.2643, 0.8473, 0.5209], ["O", 0.4835, 0.2523, 0.3586], ["O", 0.4958, 0.2598, 0.2405], ["Si", 0.1702, 0.2785, 0.8323], ["Ta", 0.45, 0.9085, 0.3971], ["O", 0.9529, 0.588, 0.6323], ["O", 0.7466, 0.8626, 0.425], ["O", 0.3625, 0.9263, 0.8912], ["Ta", 0.4324, 0.5883, 0.686], ["Ta", 0.9514, 0.4485, 0.6053], ["O", 0.0261, 0.1781, 0.7012], ["O", 0.2607, 0.197, 0.7014], ["Ta", 0.6327, 0.8149, 0.8289], ["O", 0.1658, 0.9558, 0.6546], ["O", 0.9218, 0.7968, 0.6394], ["Ta", 0.0871, 0.349, 0.7141], ["O", 0.2912, 0.1746, 0.4425], ["O", 0.0014, 0.9388, 0.2347], ["O", 0.2057, 0.576, 0.411], ["O", 0.6093, 0.6553, 0.6566], ["O", 0.2388, 0.7504, 0.8185], ["O", 0.2447, 0.0822, 0.2328], ["O", 0.781, 0.9195, 0.6615], ["Ta", 0.4443, 0.6527, 0.5406], ["O", 0.0574, 0.1693, 0.3714], ["O", 0.7854, 0.4702, 0.4962], ["O", 0.1512, 0.1402, 0.825], ["Ta", 0.7519, 0.1604, 0.3385], ["O", 0.8111, 0.8133, 0.8335], ["Ta", 0.9745, 0.0853, 0.5521], ["O", 0.2174, 0.955, 0.4863], ["O", 0.6373, 0.7734, 0.5665], ["O", 0.548, 0.756, 0.4849], ["Si", 0.0272, 0.0211, 0.3658], ["O", 0.8504, 0.1154, 0.5942], ["O", 0.4168, 0.9438, 0.6741], ["O", 0.3174, 0.3831, 0.847], ["O", 0.061, 0.6161, 0.3225], ["O", 0.6122, 0.416, 0.6663], ["O", 0.0626, 0.4902, 0.5508], ["O", 0.8811, 0.6109, 0.3969], ["O", 0.7691, 0.7108, 0.4874], ["O", 0.9816, 0.6151, 0.804], ["O", 0.5431, 0.8328, 0.3882], ["O", 0.9988, 0.3698, 0.6545], ["O", 0.0048, 0.385, 0.4525], ["Ta", 0.765, 0.7793, 0.6173], ["O", 0.793, 0.3486, 0.5804], ["O", 0.5337, 0.2163, 0.7282], ["Ta", 0.8521, 0.0035, 0.7358], ["Ta", 0.4546, 0.3026, 0.4208], ["Ta", 0.9936, 0.9789, 0.8372], ["H", 0.3299, 0.1517, 0.2389], ["H", 0.6732, 0.7361, 0.2545], ["H", 0.9211, 0.9059, 0.2517], ["H", 0.6939, 0.8713, 0.2457], ["H", 0.0069, 0.3587, 0.8753], ["H", 0.04, 0.2071, 0.901], ["H", 0.8075, 0.7665, 0.864], ["H", 0.4039, 0.002, 0.9123]]}, "definitions": "The barrier for holes is the channel's valence edge less the insulator's, and that for electrons is the insulator's conduction edge less the channel's. By our own rule, the glass's valence edge passes over one filled level for every 20 anions, which in oxides usually puts it 0.2 to 0.7 eV under the highest, and with nitrogen can put it further. Its conduction edge passes over up to as many empty levels that are spread over fewer than ten atoms.", "run_times": ["r²SCAN and HSE06 on the channel in our DFT code, 2 runs (3 to 12 atoms): 17 to 235 s each on 16 vCPUs (AMD EPYC, Intel Xeon).", "melt, quench and vibrations of the glass with PET-MAD, 6 runs (100 atoms): 1,555 to 1,980 s each on 4 vCPUs (AMD EPYC).", "r²SCAN relaxation of the glass in our DFT code, 6 runs (100 atoms): 198 to 371 s each on 16 vCPUs (AMD EPYC, Intel Xeon).", "levels of the glass in our DFT code, once with HSE06 and twice with dielectric-dependent PBE0, 6 runs (100 atoms): 230 to 503 s each on 16 vCPUs (AMD EPYC, Intel Xeon).", "melt and quench of the film with PET-MAD, 16 runs (150 atoms): 1,159 to 2,894 s each on 4 vCPUs (AMD EPYC, Intel Xeon).", "relaxation of the sheet on the film with PET-MAD and D3, 16 runs (186 atoms): 396 to 979 s each on 4 vCPUs (AMD EPYC, Intel Xeon).", "r²SCAN+rVV10 relaxation of the stack in our DFT code, 16 runs (186 atoms): 117 to 529 s each on 16 vCPUs (AMD EPYC, Intel Xeon)."]}